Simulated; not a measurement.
{"formula": "Sc5Pd4Ag", "space_group": "P4/mmm", "property": "Bader charges", "method": {"name": "r²SCAN, with Bader's analysis of the density", "program": "our DFT code", "known_error": "In our tests on over 100 crystals, our DFT code's and VASP's mean charges of an element differed by 0.01 e in the median, and by about 0.3 e at most, in perchlorates, where our DFT code's match a calculation with all the electrons."}, "notes": ["Sites are numbered by element in the order of the structure's list, and are given only where an element's atoms differ by 0.05 e or more.", "A Bader charge is not an oxidation state: in a salt it's usually smaller, and in an alloy it also counts how the atoms share the space.", "Our own script averages the atoms' charges, and gives any maximum of the density on a bond between two like atoms of a non-metal or metalloid to those atoms.", "Electrons between the atoms, as in an electride, count as an atom's unless the density has a maximum there."], "values": {"mean_charges_e": {"Sc": 1.59, "Pd": -1.64, "Ag": -1.39}, "charges_of_unlike_sites_e": {"Pd1": -1.61, "Pd2": -1.67}, "mean_basin_volumes_Å3": {"Sc": 11.1, "Pd": 25.2, "Ag": 26.2}}, "structure": {"cell": {"a": 3.32, "c": 16.569}, "sites": [["Sc", "1a", 0, 0, 0], ["Sc", "2g", 0, 0, 0.1962], ["Sc", "2g", 0, 0, 0.392], ["Pd", "2h", 0.5, 0.5, 0.0979], ["Pd", "2h", 0.5, 0.5, 0.2949], ["Ag", "1d", 0.5, 0.5, 0.5]], "relaxed_in": "r²SCAN", "starting_structure": "a calculated one from the Alexandria database"}, "ground_state": {"method": "r²SCAN", "program": "our DFT code", "energy_above_hull_meV_per_atom": 1, "magnetic_order": "none"}, "run_times": {"this_property": ["Our DFT code, r²SCAN single point with Bader charges (10 atoms, 484 k-points): 27 s on 4 vCPUs (AMD EPYC)."]}}